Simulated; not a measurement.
{"formula": "V4O7", "space_group": "P-1", "property": "effective masses", "method": {"name": "r²SCAN+U without spin–orbit coupling or phonons, as the bare bands' conductivity masses, averaged over each edge's carriers at 300 K", "program": "The DFT code and BoltzTraP2 26.3.1"}, "notes": ["A carrier's mass is the harmonic mean over directions.", "The distance to the next band is the least at one k-point, among the states within 0.1 eV of the edge.", "A density-of-states mass is that of one band with both spins which would hold as many carriers.", "The moments are held in their order, which a real crystal may have lost at 300 K. Another order, even of nearly the same energy, can halve or double a heavy mass.", "These masses can depend strongly on the U, and with the same U two codes differed by a quarter in one of our tests. Real carriers in such a crystal may hop as small polarons, which are left out.", "Coordinates of k are in the reciprocal axes of the conventional cell.", "The remaining notes are on the crystal's structure and ground state.", "In our tests on oxides, the gap in r²SCAN with a U missed measured ones by 0.5 eV on average, and was about as often too wide as too narrow.", "r²SCAN+U can choose the wrong magnetic order, or give one to a crystal that really has none."], "caution": "Some of these results are doubtful; see the notes after them.", "values": {"electron_mass_mₑ": 3.1, "electron_masses_by_direction_mₑ": {"at 14° from c": 1.8, "at 20° from a": 2.8, "at 23° from the normal to the ac plane": 18}, "electron_density_of_states_mass_mₑ": 2.5, "effective_density_of_conduction_states_at_300_K_per_cm3": 1e+20, "conduction_bottom_at": "zone-boundary point k = (0.5, 0, 0)", "distance_to_the_next_conduction_band_of_its_spin_eV": 0.13, "distance_to_the_conduction_bottom_of_the_other_spin_eV": 1.06, "hole_mass_mₑ": 3.5, "hole_masses_by_direction_mₑ": {"at 46° from a": 2.7, "at 17° from c": 3.3, "at 43° from the normal to the bc plane": 5.5}, "hole_density_of_states_mass_mₑ": 2.0, "effective_density_of_valence_states_at_300_K_per_cm3": 7.1e+19, "valence_top_at": "zone-boundary point k = (0, 0, 0.5)", "distance_to_the_next_valence_band_of_its_spin_eV": 0.15, "distance_to_the_valence_top_of_the_other_spin_eV": 2.29}, "structure": {"cell": {"a": 5.553, "b": 6.854, "c": 6.966, "alpha": 63.31, "beta": 71.54, "gamma": 76.48}, "sites": [["V", "2i", 0.193, 0.0972, 0.2565], ["V", "2i", 0.1868, 0.102, 0.7542], ["V", "2i", 0.2754, 0.6319, 0.5925], ["V", "2i", 0.2776, 0.6259, 0.0893], ["O", "2i", 0.03, 0.1689, 0.0155], ["O", "2i", 0.0852, 0.4001, 0.2513], ["O", "2i", 0.1656, 0.7726, 0.302], ["O", "2i", 0.2008, 0.944, 0.5727], ["O", "2i", 0.3576, 0.3294, 0.5929], ["O", "2i", 0.4041, 0.525, 0.8496], ["O", "2i", 0.4528, 0.8902, 0.8708]], "relaxed_in": "r²SCAN+U (U = 1 eV on V)", "starting_structure": "a measured one from the Crystallography Open Database"}, "ground_state": {"method": "r²SCAN+U", "program": "dft", "energy_above_hull_meV_per_atom": 0, "magnetic_order": "ferromagnetic"}, "notes_on_the_results": {"notes": ["The gap of these bands, 0.28 eV, is well under HSE06's, 1.56, but HSE06 can overstate the gaps of such compounds, so either may be the nearer.", "The real crystal may be a metal, without these band edges.", "The remaining notes are on the crystal's structure and ground state.", "Learned potentials relaxed some other structures of this formula and put them higher, and DFT didn't calculate them, so one may still be lower."], "on_the_method": {"known_error": "We have no test on magnets or on bands as narrow as its electrons' and holes', whose masses depend strongly on the functional and the U, and whose real carriers often hop as small polarons."}}, "run_times": {"this_property": ["r²SCAN+U single point with band energies, 5 runs (22 atoms, 288 k-points, spin-polarised): from 60 s (bands at 129 k-points) to 2.5 min (bands at 320 k-points) on 16 vCPUs, summing to 8.6 min.", "BoltzTraP2, band interpolation and Boltzmann transport (22 atoms, 9 bands, 513 irreducible k-points): 11 s on 4 vCPUs (AMD EPYC).", "Together these used 2.3 vCPU-hours."]}}